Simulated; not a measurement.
{"formula": "Ca2NiCu2", "space_group": "Immm", "property": "electric field gradients and quadrupole couplings", "method": {"name": "r²SCAN", "program": "our DFT code", "known_error": "In our tests on 74 crystals, 83 quadrupole couplings of various elements lay typically 10% from the measured ones, and within 25% four times in five, though small ones can be far off."}, "notes": ["The gradients are for atoms at rest. Vzz is the tensor's principal value of largest size. A coupling is the size of eQVzz/h, for the isotope's tabulated quadrupole moment Q (Stone, IAEA, INDC(NDS)-0833, 2021).", "The gradient at Ni is less sure than the known error says. In our repeats of gradients over 0.3 × 10²¹ V/m² that passed our other checks, our DFT code's and VASP's sizes differed by over a quarter at 17 of 48 sites of Ni and 12 of 44 of Ir, against 4% of all others."], "caution": "Some of these results are doubtful; see the notes after them.", "values": {"sites": {"Ca": {"Vzz_1e21_V_per_m2": -2.17, "asymmetry": 0.39, "isotope": "43Ca", "quadrupole_coupling_size_MHz": 2.14, "highest_NQR_line_MHz": 0.452}, "Ni": {"Vzz_1e21_V_per_m2": -2.29, "asymmetry": 0.16, "isotope": "61Ni", "quadrupole_coupling_size_MHz": 8.96, "highest_NQR_line_MHz": 4.5}, "Cu": {"Vzz_1e21_V_per_m2": 5.07, "asymmetry": 0.32, "Vzz_axis": "along c", "isotope": "63Cu", "quadrupole_coupling_size_MHz": 27.0, "highest_NQR_line_MHz": 13.7}}}, "structure": {"cell": {"a": 4.293, "b": 4.974, "c": 8.953}, "sites": [["Ca", "4i", 0, 0, 0.3106], ["Ni", "2b", 0, 0.5, 0.5], ["Cu", "4g", 0, 0.2442, 0]], "relaxed_in": "r²SCAN", "starting_structure": "a calculated one from the Alexandria database"}, "ground_state": {"method": "r²SCAN", "program": "our DFT code", "energy_above_hull_meV_per_atom": 28, "magnetic_order": "none"}, "notes_on_the_results": {"notes": ["By Löwdin's projections, Cu's d orbitals hold 9.76 electrons, and dxy + dx²−y² − (dxz + dyz)/2 − dz² is −0.02, with z along the axis of Vzz. These counts move charge from anions to cations, so they compare only between sites with like neighbours, and to about 0.03 electron. A positive imbalance makes Vzz more positive, but uneven p orbitals, which aren't counted, often outweigh it.", "At Ca and Ni, a coarser mesh of k-points may change the gradient by up to a quarter, or by 0.04 × 10²¹ V/m² where it is small."]}, "run_times": {"this_property": ["Our DFT code, r²SCAN single point with electric field gradients (5 atoms, 4,320 k-points): 23 s on 16 vCPUs (AMD EPYC).", "Our DFT code, r²SCAN single point with electric field gradients (5 atoms, 2,000 k-points): 32 s on 4 vCPUs (AMD EPYC).", "Our DFT code, r²SCAN single point (5 atoms, 960 k-points): 25 s on 4 vCPUs (AMD EPYC).", "Together these used 9.9 vCPU-minutes."]}}